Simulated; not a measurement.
{"formula": "Tl3CrSb2Se6", "space_group": "C2/m", "property": "magnetocrystalline anisotropy and orbital moments", "method": {"name": "r²SCAN with spin–orbit coupling, in the projected form, by second variation", "program": "dft", "known_error": "On insulators with first-row d³ or high-spin d⁵ ions in our tests, it missed the measured anisotropy by up to 0.35 meV per magnetic atom. On eight of those in the DFT code, second variation missed by up to 0.13 meV, which was half of that crystal's measured value, and gave the wrong sign for one with a tiny anisotropy. r²SCAN has no unique form for spins that can tilt. On 60 random magnets with small cells, in the DFT code but with older PAW data and coarser k-meshes, the spin–orbit part in its multicollinear form, which we trust less, differed from the projected form's by a median of 21%, and had the other sign for 6. In the projected form, second variation came within 10% of self-consistent runs for 56 of the 58 of those that had both."}, "notes": ["These values belong to the calculated collinear order, which may well not be the real one, and another order would have others.", "The anisotropy is for 0 K, and includes the dipolar energy. We haven't tested the orbital moments against measurements.", "An element's sites are numbered as they come in the structure.", "The remaining notes are on the crystal's structure and ground state.", "r²SCAN+rVV10 can choose the wrong magnetic order, or give one to a crystal that really has none."], "caution": "Some of these results are doubtful; see the notes after them.", "structure": {"cell": {"a": 6.983, "b": 12.028, "c": 7.899, "beta": 106.85}, "sites": [["Tl", "2a", 0, 0, 0], ["Tl", "4g", 0, 0.324, 0], ["Cr", "2d", 0, 0.5, 0.5], ["Sb", "4h", 0, 0.1666, 0.5], ["Se", "4i", 0.266, 0, 0.7067], ["Se", "8j", 0.216, 0.3481, 0.6969]], "relaxed_in": "r²SCAN+rVV10", "starting_structure": "a calculated one from the Alexandria database"}, "values": {"anisotropy_constant_MJ_per_m3": 0.0008, "anisotropy_energy_meV_per_magnetic_atom": 0.0015, "hard_axis": "[0.80 0 1]", "direction_is_clear_of_the_known_error": false, "spin_magnetisation_T": 0.11, "orbital_moments_μB": {"spins along [1 0 −0.47]": {"Cr": -0.008, "Sb": -0.003, "Se1": 0.003, "Se2": 0.002}, "spins along b": {"Cr": -0.011, "Sb": -0.002, "Se1": 0.002, "Se2": 0.003}}}, "ground_state": {"method": "r²SCAN+rVV10", "program": "dft", "energy_above_hull_meV_per_atom": 20, "magnetic_order": "ferromagnetic", "kind_of_order_is_decided_in_this_method": false}, "notes_on_the_results": {"notes": ["Spin–orbit coupling is added to the collinear state by second variation. In r²SCAN the spin moments within atomic spheres are Cr 2.91, Se1 −0.04, Se2 −0.03 μB. Without spin–orbit coupling, and on a rough k-mesh, the gap is about 0.3 eV.", "The easiest direction comes out as [1 0 −0.47]. Spins along b cost 0.0015 meV per magnetic atom more, and along [0.80 0 1], the hardest, 0.3261. The barrier between the first two is K = 0.0008 MJ/m³, to within about 0.0124 from the k-points and their smearing. K is too near its error, so which direction is easier isn't settled.", "In meV per magnetic atom, the energy along b less that along [1 0 −0.47] is made of +0.0022 from spin–orbit coupling in second variation and −0.0006 from the dipolar fields between the atoms (without a sample's shape). Half the change in each element's spin–orbit energy is Tl −0.0155, Cr −0.0268, Sb +0.0095, Se +0.0363. That splits what two elements cause together equally between them, and would add up to the first part if second order were exact.", "Orbital moments are means over a site's atoms, projected on orthogonalised (Löwdin) atomic orbitals, in second variation, and positive where parallel to the atom's spin.", "The anisotropy field 2|K|/M would be 0.0177 T and the hardness 0.28, but no field, magnetic hardness or energy product is given as a value, since K's sign isn't settled.", "The elements' parts nearly cancel, so second variation may be far off a self-consistent result.", "The dipolar part is summed over the spin density of the run without spin–orbit coupling. It leaves out each atom's field on itself, taking an atom to be all the points that lie nearest to it. With touching spheres as the atoms, it would be −0.0003 meV per magnetic atom, in place of −0.0006.", "In its projected form, r²SCAN sees the spin density only along the direction that is being tested, so a tilt of the spins away from that direction has no exchange field.", "The finest k-mesh has 384 points, with a smearing of 0.05 eV. The directions are compared by their free energies at that smearing. The PAW data and the cutoff, of 528 eV, are the defaults of the DFT code.", "The remaining notes are on the crystal's structure and ground state.", "The magnetic order is undecided, since the lowest states are too close to rank with confidence.", "The gap depends on the order: in r²SCAN+rVV10 and on the same k-points, another state, with opposed spins and no net moment, has a gap that is 0.47 eV wider.", "Calculated moments can open a gap as narrow as this crystal's in one that is really a metal, as r²SCAN's do in TaSe₂, though a real gap may also be wider."]}, "run_times": {"this_property": ["r²SCAN single point (12 atoms, 48 k-points, spin-polarised): 25 s on 4 vCPUs (Intel Xeon).", "NumPy and SciPy, dipolar sum over the spin density: 10 s on 4 vCPUs (Intel Xeon).", "r²SCAN single point with force-theorem magnetic anisotropy, continued from the converged state (12 atoms, 48 k-points, 384-point k-mesh for the non-self-consistent bands, spin-polarised): 3.2 min on 4 vCPUs (Intel Xeon).", "Together these used 15 vCPU-minutes."]}}